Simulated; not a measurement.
{"formula": "CoMnGaSe4", "space_group": "P4_122", "property": "orbital make-up of the electronic states", "method": {"name": "r²SCAN, with Löwdin's projections of the states", "program": "our DFT code", "known_error": "In our tests on 61 crystals, our DFT code and VASP agreed within 0.05 eV on a centre and 1 point on a share nine times in ten, but another choice of orbitals often changes a share by 10 to 60% of itself, and typically moves a centre by 0.1 eV, or by 0.3 for an early metal's d and 0.7 for a metal's p."}, "notes": ["Our DFT code projects the states on free atoms' orbitals, made orthogonal by Löwdin's method, and our own script averages over energy, so counts and shares are approximate.", "A shell's centre is the mean energy of the middle 80% of its filled states, over all its element's atoms, and its marks are the means around their 10% and 90% points. Its count includes its share of the bonds, so a formally empty shell has one too.", "Energies are from the Fermi level, and states are counted down to −12 eV, or −17 for Ga 4s, Ga 4p and Se 4p. A shell may have gaps between its marks, so its centre is a mean and needn't be a level. Weight in a distant band can pull a mark far out, and the centre too.", "Densities of states are of both spins, and are converged to about 5%, except beside narrow peaks and in dips. Those at the Fermi level are averaged over about 0.1 eV, so beside a steep edge they take in its tail.", "The rest of the states lies in shells that aren't named, such as most elements' outer s, or in no orbital, as between the atoms. Most metals' empty p shells aren't projected on, so their neighbours' counts and shares take in part of that weight.", "These states are calculated without spin–orbit coupling, which would split Se 4p.", "The remaining notes are on the crystal's structure and ground state.", "r²SCAN can give a metal moments that are too large, or that the real one lacks, and can choose the wrong order."], "caution": "The crystal's structure or ground state is in some doubt; see the notes after the results.", "structure": {"cell": {"a": 7.467, "c": 10.321}, "sites": [["Co", "4a", 0, 0.2434, 0], ["Mn", "4b", 0.5, 0.255, 0], ["Ga", "4c", 0.2404, 0.2404, 0.375], ["Se", "8d", 0.0243, 0.2365, 0.7666], ["Se", "8d", 0.2338, 0.4791, 1.0025]], "relaxed_in": "r²SCAN", "starting_structure": "a calculated one from the Open Quantum Materials Database"}, "values": {"filled_shells": {"Co 3d": {"electrons_per_atom": 7.7, "centre_eV": -1.92, "lower_mark_eV": -4.0, "upper_mark_eV": -0.9}, "Mn 3d": {"electrons_per_atom": 5.3, "centre_eV": -3.38, "lower_mark_eV": -4.7, "upper_mark_eV": -1.5}, "Ga 4s": {"electrons_per_atom": 1.1, "centre_eV": -7.8, "lower_mark_eV": -14.1, "upper_mark_eV": -3.2}, "Ga 4p": {"electrons_per_atom": 1.7, "centre_eV": null, "lower_mark_eV": null, "upper_mark_eV": -1.7}, "Se 4p": {"electrons_per_atom": 4.6, "centre_eV": -3.58, "lower_mark_eV": -6.1, "upper_mark_eV": -1.2}}, "states_at_the_fermi_level_per_eV_per_atom": 0.14, "mean_states_per_eV_per_atom_in_ranges_from_the_fermi_level": {"−1.5 to 0 eV": 0.61, "−0.3 to 0 eV": 0.22, "0 to 0.3 eV": 0.22, "0 to 1.5 eV": 0.38}, "shares_at_the_fermi_level_percent": {"Se 4p": 51, "Co 3d": 26, "Mn 3d": 12, "Ga 4p": 4, "Ga 4s": 1, "the rest": 6}, "states_at_the_fermi_level_per_eV_per_atom_of_its_element": {"Co 3d": 0.26, "Mn 3d": 0.12, "Ga 4s": 0.01, "Ga 4p": 0.039, "Se 4p": 0.13}}, "ground_state": {"method": "r²SCAN", "program": "our DFT code", "energy_above_hull_meV_per_atom": 67, "magnetic_order": "ferromagnetic"}, "notes_on_the_results": {"notes": ["Part of Ga 4p lies far down, among the s bands, which pull its lower mark down to −13.9 eV, and can pull its centre too, which comes out at −6.54 eV, so neither is given as a value.", "Within 1.5 eV of the Fermi level the density of states, per eV and atom and averaged over about 0.1 eV, is highest (1.35) at −1.20 eV. Within 1.5 eV of the Fermi level it is lowest (0.14) at the Fermi level.", "The remaining notes are on the crystal's structure and ground state.", "The ground state's bands, in r²SCAN, touch or overlap only slightly, and that functional can close a real gap."]}, "run_times": {"this_property": ["Our DFT code, r²SCAN single point with density of states (28 atoms, 100 k-points, 567-point k-mesh for the density of states, spin-polarised): 9.9 min on 16 vCPUs (Intel Xeon)."]}}